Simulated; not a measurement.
{"formula": "CuMnO3F", "space_group": "C2/m", "property": "electric field gradients and quadrupole couplings", "method": {"name": "r²SCAN+U (U = 3 eV on Cu and 1.7 eV on Mn)", "program": "dft", "known_error": "In our tests on 74 crystals, none a known magnet or with a U, 83 quadrupole couplings lay typically 10% from the measured ones, but small ones can be far off, and in four salts with nearly degenerate d orbitals Fe's Mössbauer splittings were mostly 1.6 to 3 times too large."}, "notes": ["The gradients are for atoms at rest. Vzz is the tensor's principal value of largest size. A coupling is the size of eQVzz/h, for the isotope's tabulated quadrupole moment Q (Stone, IAEA, INDC(NDS)-0833, 2021). A site's number counts its element's sites in the structure's order.", "The gradients are those of the magnetic state, whose order, uneven filling of the orbitals or slight distortion can give a site a gradient or an asymmetry that the structure's symmetry forbids. Where it makes a site's atoms differ, the largest is given. An NQR line leaves out the hyperfine field of that order, which would split it.", "The remaining notes are on the crystal's structure and ground state.", "r²SCAN+U can choose the wrong magnetic order, or give one to a crystal that really has none."], "caution": "Some of these results are doubtful; see the notes after them.", "values": {"sites": {"Cu": {"Vzz_1e21_V_per_m2": -22.6, "asymmetry": 0.14, "Vzz_axis": "at 87° to its shortest bond (to O)", "isotope": "63Cu", "quadrupole_coupling_size_MHz": 120, "highest_NQR_line_MHz": 60.2}, "Mn": {"Vzz_1e21_V_per_m2": 1.91, "asymmetry": 0.44, "isotope": "55Mn", "quadrupole_coupling_size_MHz": 15.2, "highest_NQR_line_MHz": 4.41}, "O1": {"Vzz_1e21_V_per_m2": -16.4, "asymmetry": 0.13, "isotope": "17O", "quadrupole_coupling_size_MHz": 10.1, "highest_NQR_line_MHz": 3.03}, "O2": {"Vzz_1e21_V_per_m2": -13.4, "asymmetry": 0.51, "isotope": "17O", "quadrupole_coupling_size_MHz": 8.27, "highest_NQR_line_MHz": 2.37}, "F": {"Vzz_1e21_V_per_m2": 14.9, "asymmetry": 0.34}}}, "structure": {"cell": {"a": 8.726, "b": 5.879, "c": 6.038, "beta": 132.34}, "sites": [["Cu", "4e", 0.25, 0.25, 0], ["Mn", "4i", 0.2237, 0, 0.4762], ["O", "4i", 0.0709, 0, 0.8402], ["O", "8j", 0.2241, 0.2533, 0.6697], ["F", "4i", 0.4935, 0, 0.2122]], "relaxed_in": "r²SCAN+U (U = 3 eV on Cu and 1.7 eV on Mn)", "starting_structure": "a calculated one, made by putting other elements into a structure from the Materials Project or the Crystallography Open Database and relaxing it with the learned potential PET-OMat"}, "ground_state": {"method": "r²SCAN+U", "program": "dft", "energy_above_hull_meV_per_atom": 159, "magnetic_order": "ferromagnetic"}, "notes_on_the_results": {"notes": ["Among the atoms of Cu, Vzz lies along 2 different directions.", "By Löwdin's projections, Cu's d orbitals hold 9.14 electrons, and dxy + dx²−y² − (dxz + dyz)/2 − dz² is −0.72, with z along the axis of Vzz. These counts move charge from anions to cations, so they compare only between sites with like neighbours, and to about 0.03 electron. A positive imbalance makes Vzz more positive, but uneven p orbitals, which aren't counted, often outweigh it.", "At Mn, O1, O2 and F, a coarser mesh of k-points may change the gradient by up to a quarter, or by 0.04 × 10²¹ V/m² where it is small.", "The remaining notes are on the crystal's structure and ground state.", "The crystal's relaxation began in space group Imma with 12 atoms in the primitive cell, and didn't keep that symmetry.", "The electrons with a U may settle in several states, and this is the lowest that a search found in this cell.", "The crystal comes out as a metal with its U, which suits insulators: a U favours moments, and an order of charges or orbitals that would open a gap can be missed."]}, "run_times": {"this_property": ["r²SCAN+U single point with electric field gradients, 2 runs (24 atoms, spin-polarised): 92 s (384 k-points) and 3.3 min (864 k-points) on 16 vCPUs (AMD EPYC).", "r²SCAN+U single point (24 atoms, 384 k-points, spin-polarised): 2.1 min on 16 vCPUs (AMD EPYC).", "Together these used 1.8 vCPU-hours."]}}